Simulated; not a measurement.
{"formula": "VCrC2", "space_group": "R-3m", "property": "plasma frequency and Fermi velocity", "method": {"name": "r²SCAN", "program": "The DFT code and BoltzTraP2 26.3.1", "known_error": "In our tests on 28 metals, its plasma frequencies missed the measured ones by 13% in the median and were mostly too high, most of all in the magnets Fe and FeSn, at 1.7 and 2.6 times the measured."}, "notes": ["BoltzTraP2 interpolated the bands from 2132 irreducible k-points. The sums over the Fermi surface are at 300 K, without spin–orbit coupling, averaged over magnetic domains. The plasma frequency is Drude's, unscreened. All electrons are taken to have one mean free path λ, which isn't calculated. Correlations that make electrons heavier are left out.", "These are the figures of the magnetic order that is given, and can change much with that order.", "The remaining notes are on the crystal's structure and ground state.", "r²SCAN puts the magnetic metals Cr, Fe and Co too low in energy beside many of their compounds, so one that has been made can seem unstable, most of all where that element is among its competing phases.", "r²SCAN can give a metal moments that are too large, or that the real one lacks, and can choose the wrong order."], "caution": "The crystal's structure or ground state is in some doubt; see the notes after the results.", "structure": {"cell": {"a": 2.942, "c": 14.217}, "sites": [["V", "3a", 0, 0, 0], ["Cr", "3b", 0, 0, 0.5], ["C", "6c", 0, 0, 0.2504]], "relaxed_in": "r²SCAN", "starting_structure": "a calculated one from the Alexandria database"}, "values": {"plasma_frequency_eV": 2.67, "rms_fermi_velocity_1e5_m_per_s": 2.93, "resistivity_times_mean_free_path_1e-16_ohm_m2": 21.5, "lowest_plasma_frequency_eV": 2.51, "highest_plasma_frequency_eV": 2.96, "resistivity_times_mean_free_path_along_best_axis_1e-16_ohm_m2": 17.7, "resistivity_times_mean_free_path_along_worst_axis_1e-16_ohm_m2": 24.2}, "ground_state": {"method": "r²SCAN", "program": "dft", "energy_above_hull_meV_per_atom": 93, "magnetic_order": "antiferromagnetic"}, "notes_on_the_results": {"notes": ["The plasma frequency is 2.51 eV in the ab plane and 2.96 along c, with a root mean square of 2.67. On their own k-mesh, these sums have 0.28 states per eV and atom at the Fermi level.", "The resistivity times λ is 24.2 × 10⁻¹⁶ Ω m² in the ab plane and 17.7 along c, with a harmonic mean of 21.5.", "The remaining notes are on the crystal's structure and ground state.", "In its magnetic order, a distortion strains the crystal by up to 1.0%, which is averaged out in the structure that is given."]}, "run_times": {"this_property": ["r²SCAN single point with band energies, 6 runs (8 atoms, 1,248 k-points, spin-polarised): from 12 s (bands at 275 k-points) to 23 s (bands at 1,066 k-points) on 16 vCPUs (AMD EPYC), summing to 1.8 min.", "BoltzTraP2, band interpolation and Boltzmann transport, 3 runs (8 atoms, 10 bands): from 7 s (275 irreducible k-points) to 21 s (2,132 irreducible k-points) on 4 vCPUs (AMD EPYC), summing to 35 s.", "Together these used 31 vCPU-minutes."]}}